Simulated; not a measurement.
{"formula": "CsZrF5", "space_group": "P4/mmm", "property": "orbital make-up of the electronic states", "method": {"name": "r²SCAN, with Löwdin's projections of the states", "program": "our DFT code", "known_error": "In our tests on 61 crystals, our DFT code and VASP agreed within 0.05 eV on a centre and 1 point on a share nine times in ten, but another choice of orbitals often changes a share by 10 to 60% of itself, and typically moves a centre by 0.1 eV, or by 0.3 for an early metal's d and 0.7 for a metal's p."}, "notes": ["Our DFT code projects the states on free atoms' orbitals, made orthogonal by Löwdin's method, and our own script averages over energy, so counts and shares are approximate.", "A shell's centre is the mean energy of the middle 80% of its filled states, over all its element's atoms, and its marks are the means around their 10% and 90% points. Its count includes its share of the bonds, so a formally empty shell has one too.", "What a shell has below the lowest energy that is counted, as in the 2s bands of N, O and F, is left out, so its count can be short.", "Energies are from the valence-band top, and states are counted down to −12 eV, or −17 for Cs 5p. A shell may have gaps between its marks, so its centre is a mean and needn't be a level. Weight in a distant band can pull a mark far out, and the centre too.", "The shares of the highest filled and the lowest empty state are means over any states that are degenerate with them. Those within 0.3 eV can differ, since a flatter band nearby can outweigh that state.", "The rest of the states lies in shells that aren't named, such as most elements' outer s, or in no orbital, as between the atoms. Most metals' empty p shells aren't projected on, so their neighbours' counts and shares take in part of that weight.", "The empty d shell of Cs isn't projected on, so the other atoms' shares take in part of that weight.", "These states are calculated without spin–orbit coupling, which would split Cs 5p.", "The remaining notes are on the crystal's structure and ground state.", "The gap of a halide in r²SCAN is typically 25 to 35% too narrow, by our tests."], "caution": "The crystal's structure or ground state is in some doubt; see the notes after the results.", "values": {"filled_shells": {"Cs 5p": {"electrons_per_atom": 6.0, "centre_eV": -3.8, "lower_mark_eV": -4.1, "upper_mark_eV": -2.5}, "Zr 4d": {"electrons_per_atom": 1.5, "centre_eV": -2.36, "lower_mark_eV": -4.0, "upper_mark_eV": -1.1}, "F 2p": {"electrons_per_atom": 5.6, "centre_eV": -1.34, "lower_mark_eV": -3.2, "upper_mark_eV": -0.4}}, "shares_within_0.3_eV_of_the_valence_band_top_percent": {"F 2p": 100}, "shares_within_0.3_eV_of_the_conduction_band_bottom_percent": {"Zr 4d": 86, "F 2p": 12, "the rest": 2}, "shares_of_the_highest_filled_state_percent": {"F 2p": 100}, "shares_of_the_lowest_empty_state_percent": {"Zr 4d": 88, "F 2p": 11, "the rest": 1}}, "structure": {"cell": {"a": 6.043, "c": 4.188}, "sites": [["Cs", "1a", 0, 0, 0], ["Zr", "1d", 0.5, 0.5, 0.5], ["F", "1c", 0.5, 0.5, 0], ["F", "4k", 0.2679, 0.2679, 0.5]], "relaxed_in": "r²SCAN", "starting_structure": "a calculated one from the Alexandria database"}, "ground_state": {"method": "r²SCAN", "program": "our DFT code", "energy_above_hull_meV_per_atom": 68, "magnetic_order": "none"}, "notes_on_the_results": {"notes": ["The highest energy at which Cs 5p holds most of the states is −3.47 eV, with no empty range between that and the next filled states.", "The remaining notes are on the crystal's structure and ground state.", "The crystal's relaxation began in space group Imma with 14 atoms in the primitive cell, and ended within 0.03 Å of the higher symmetry of space group P4/mmm.", "The crystal lies 68 meV per atom above another structure of this formula, one built by analogy with a form of CsTbF₅, in space group Cmce."]}, "run_times": {"this_property": ["Our DFT code, r²SCAN single point with density of states (7 atoms, 96 k-points, 1,053-point k-mesh for the density of states): 21 s on 4 vCPUs (Intel Xeon)."]}}